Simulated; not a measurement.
{"formula": "VWSe4", "space_group": "P-6m2", "property": "magnetic moments under pressure", "method": {"name": "r²SCAN+rVV10, from cells of slightly less and more volume with the shape and atoms relaxed, at 0 K", "program": "dft", "known_error": "In our tests of r²SCAN on three strongly magnetic metals, the net moment's fall with pressure was within 12% of the measured one in two of them, but three times too small in YFe₂, and in 29 crystals whose d ln m/d ln V was 1 or more, another meta-GGA found no magnetic order in half, and typically differed by a factor of two in the rest."}, "notes": ["Its molecules, chains or layers are only weakly bound to one another, so the modulus, and any slope per GPa, is rough.", "The values leave out spin–orbit coupling.", "The remaining notes are on the crystal's structure and ground state.", "r²SCAN+rVV10 can give a metal moments that are too large, or that the real one lacks, and can choose the wrong order."], "caution": "The crystal's structure or ground state is in some doubt; see the notes after the results.", "values": {"log_moment_slope_with_log_volume": 0.56, "hydrostatic_bulk_modulus_GPa": 36.4}, "structure": {"cell": {"a": 3.314, "c": 12.994}, "sites": [["V", "1a", 0, 0, 0], ["W", "1d", "1/3", "2/3", 0.5], ["Se", "2g", 0, 0, 0.3722], ["Se", "2h", "1/3", "2/3", 0.1221]], "relaxed_in": "r²SCAN+rVV10", "starting_structure": "a calculated one, made by putting other elements into a structure from the Materials Project or the Crystallography Open Database and relaxing it with the learned potential PET-OMat"}, "ground_state": {"method": "r²SCAN+rVV10", "program": "dft", "energy_above_hull_meV_per_atom": 4, "magnetic_order": "ferromagnetic", "kind_of_order_is_decided_in_this_method": false}, "notes_on_the_results": {"notes": ["With 2% less and more volume (steps of 0.02 in ln V), and the shape and atoms relaxed, in the same magnetic order, the pressure changes by +0.83 and −0.63 GPa, which is a bulk modulus of 36.4 GPa. Each 1% of volume changes a by 0.12% and c by 0.75%.", "The integral of the spin density's size, which is 0.25 μB per atom, changes by −1.21% when squeezed and by +1.03% when stretched, so d ln m/d ln V is 0.56. The net moment changes by −0.006 and +0.004 μB per formula unit.", "The remaining notes are on the crystal's structure and ground state.", "The magnetic order is undecided, since the lowest states are too close to rank with confidence.", "The V ions lie on a symmetry axis and, by a rough count from the net moment, may have their d level partly filled, and no run started from a Jahn–Teller distortion that alternates from ion to ion. So r²SCAN+rVV10 could have missed a gap that needs such a distortion, or an order of the orbitals or charges.", "The ground state's bands, in r²SCAN+rVV10, touch or overlap only slightly, and that functional can close a real gap."]}, "run_times": {"this_property": ["r²SCAN+rVV10 relaxation in a fixed cell, 5 runs (6 atoms, 900 k-points, spin-polarised): from 12 s (1 step) to 24 s (4 steps) on 16 vCPUs (AMD EPYC), summing to 95 s."]}}